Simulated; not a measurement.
{"formula": "MgHgSn2As4", "space_group": "I-4", "property": "point defect", "of": {"defect": "As vacancy"}, "method": {"name": "r²SCAN+rVV10 supercell at one k-point, searched from several starting structures in PBEsol, corrected for its size, and set against HSE06's band edges", "program": "VASP 6.6.1, with our DFT code for the band edges and the permittivity, and pydefect 0.10.1 for the correction", "known_error": "Seven anion vacancies' levels were 0.6 eV from measured ones on average; formation energies were 0.5 eV off for Schottky and Frenkel pairs, nearly all in halides, and a like calculation of neutral oxygen vacancies was 0.8 eV off."}, "notes": ["Charges from +3 to −1 were calculated, in a supercell of 48 atoms whose images lie 11.3 Å apart. There, at one mean-value k-point, away from Γ, VASP relaxed twelve defect structures with PBEsol, and then, with r²SCAN+rVV10, the best at each charge that the defect held. A relaxation stops, often at its first step in the second functional, once it is predicted to gain under 4 meV more in the first or 8 meV in the second, and that gain is counted. One that runs out of steps may have up to 50 meV left. The size correction (after Kumagai and Oba) uses a static permittivity of 15.8 to 17.1 by axis, from our DFT code's perturbation theory with r²SCAN. That functional gives this crystal a direct gap of only 0.19 eV, so the permittivity is a rough one, from a coarse k-mesh that avoids the points of high symmetry.", "The remaining notes are on the crystal's structure and ground state.", "The ground state's two gaps alone don't show whether spin–orbit coupling has inverted the bands."], "caution": "Some of these results are doubtful; see the notes after them.", "values": {"host_band_gap_eV": 0.46, "stable_charges": [0, -1], "further_charges_may_be_stable": true, "transition_levels": [{"charges": "0/-1", "above_valence_band_eV": 0.45, "below_conduction_band_eV": 0.01}], "formation_energy_with_fermi_level_at_valence_band_top_eV": {"+1": 1.67, "0": 1.65, "-1": 2.1}, "formation_energy_with_fermi_level_in_mid_gap_eV": 1.65, "growth_for_these_energies": {"favours_the_defect": "most", "chemical_potentials_from_elements_at_0_K_eV": {"As": -0.03}, "in_equilibrium_with": ["the phases into which the crystal would decompose, in its place", "solid MgSnAs₂ from the Materials Project", "solid MgAs₄ from the Materials Project", "solid SnAs (structure by analogy)"]}, "unpaired_electrons": {"0": 1, "-1": 0}}, "structure": {"cell": {"a": 6.095, "c": 11.921}, "sites": [["Mg", "2a", 0, 0, 0], ["Hg", "2c", 0, 0.5, 0.25], ["Sn", "2b", 0, 0, 0.5], ["Sn", "2d", 0, 0.5, 0.75], ["As", "8g", 0.2467, 0.2518, 0.8766]], "relaxed_in": "r²SCAN+rVV10", "starting_structure": "a calculated one from the Open Quantum Materials Database"}, "ground_state": {"method": "r²SCAN+rVV10", "program": "our DFT code", "energy_above_hull_meV_per_atom": 13, "magnetic_order": "none"}, "notes_on_the_results": {"notes": ["Aligned by the mean electrostatic potential, HSE06's valence-band top lies 0.15 eV below r²SCAN+rVV10's, and its conduction-band bottom 0.15 eV above r²SCAN+rVV10's, whose gap is 0.16 eV with the supercell's settings. These values leave out spin–orbit coupling, which narrows the ground state's gap by 0.09 eV. Unless it is said below, a deep level stays put while those edges move, so its depth changes by that edge's shift.", "No positive state was found to be stable in the gap (though the crossing (+1/0) lies only 0.02 eV inside the valence band).", "At a charge of 0, with one unpaired electron and 64% of the atoms' spin on two Sn and three As, its nearest Mg (at first 2.60 Å away) moves by under 0.05 Å on average, its 2 nearest Sn (at first 2.61 Å away) move about 0.4 Å inwards, and its nearest Hg (at first 2.65 Å away) moves about 0.45 Å outwards. At a charge of −1, its nearest Mg (at first 2.60 Å away) moves about 0.55 Å inwards, its 2 nearest Sn (at first 2.61 Å away) move about 0.4 Å inwards, and its nearest Hg (at first 2.65 Å away) moves about 0.45 Å outwards.", "These energies put the crystal 13 meV per atom above its competing phases of other formulas, which is within the functional's error, so it is taken as level with them, which narrows the chemical potentials' range or fixes them.", "The charge +1 would be stable if its energy weren't taken to move with the valence-band top from r²SCAN to HSE06. In our runs HSE06 gave about two thirds of such defects a positive charge, so any level near that band may be wrong, and +1 may be stable.", "At a charge of +1, where it isn't stable, the last carriers may be the band's own, which only so small a cell holds near the defect. The level (0/−1) lies inside r²SCAN's own conduction band, and would leave the gap if it moved with that edge to HSE06's. The level (0/−1) lies so near the conduction-band bottom that the charge −1 may not be stable.", "The remaining notes are on the crystal's structure and ground state.", "In r²SCAN+rVV10, a gap as narrow as this crystal's is often half the real one, or less."]}, "run_times": {"this_property": ["Our DFT code, r²SCAN single point, 2 runs (8 atoms): 10 s (4×4×4 k-mesh) and 21 s (200 k-points) on 4 vCPUs (Intel Xeon Platinum 8259CL).", "Our DFT code, r²SCAN single point with band energies, 3 runs (8 atoms, 5×5×5 k-mesh): from 15 s (bands at 3 k-points) to 30 s (bands at 97 k-points) on 4 vCPUs (Intel Xeon), summing to 62 s.", "Our DFT code, HSE06 single point (8 atoms, 75 k-points): 71 s on 16 vCPUs (AMD EPYC).", "Our DFT code, HSE06 single point with band energies (8 atoms, 75 k-points, bands at 3 k-points): 2.0 min on 16 vCPUs (AMD EPYC).", "Our DFT code, r²SCAN single point with band energies (8 atoms, 75 k-points, bands at 4 k-points): 12 s on 4 vCPUs (AMD EPYC).", "Our DFT code, r²SCAN DFPT permittivity and Born charges with their ground state (8 atoms, 4×4×4 k-mesh): 3.4 min on 16 vCPUs (AMD EPYC).", "Our DFT code, r²SCAN DFPT Γ-point phonons with their ground state (8 atoms, 4×4×4 k-mesh): 11 min on 16 vCPUs (AMD EPYC).", "pydefect, finite-size charge corrections, 11 runs: 2 to 3 s each on 4 vCPUs, summing to 26 s.", "Its runs, timed or not, include those on the perfect crystal, and any on an element, but not those behind its hull of competing phases."]}}